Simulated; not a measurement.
{"formula": "VNi4Pt4", "space_group": "I4/mmm", "property": "optical response and colour of a metal", "method": {"name": "r²SCAN", "program": "dft", "known_error": "In our tests on 21 metals, its reflectance near 633 nm missed the measured one by 4 percentage points in the median, but by 19 to 28 in copper, TiN and AuAl₂, and in an earlier test by 38 in VN."}, "notes": ["The spectrum is that of independent particles, without local fields or spin–orbit coupling. The free electrons' damping isn't calculated, but taken as 0.1 eV. The transitions between bands are smeared by 0.1 eV, and their lifetimes, which would smooth peaks and dips, are left out.", "A reflectance is a flat surface's at normal incidence, and the colour is that of its mirror reflection in daylight. They and ε are means over polarisations. The film is free-standing and has that mean ε, and the sunlight is AM1.5G. The sphere is far smaller than the wavelength, and a value for a range is a mean over photon energy.", "These are the figures of the magnetic order that is given, and can change much with that order. The plasma energy and colour can be far off if the moments are false.", "The lowest plasmon is taken as the first energy at which ε₁ rises through zero with an ε₂ under 2, or under 5 if that zero is sharp.", "The remaining notes are on the crystal's structure and ground state.", "r²SCAN can give a metal moments that are too large, or that the real one lacks, and can choose the wrong order."], "values": {"unscreened_plasma_energy_of_free_electrons_eV": 4.81, "least_unscreened_plasma_energy_over_polarisations_eV": 4.45, "polarisation_of_plasmon_and_onset": "along c", "lowest_plasmon_eV": null, "interband_onset_eV": null, "reflectance_percent": {"450 nm": 71, "550 nm": 72, "633 nm": 70, "650 nm": 70}, "permittivity_at_633_nm": {"ε1": -15, "ε2": 37}, "interband_ε2": {"0.5 eV": 77, "0.75 eV": 71, "1 eV": 67, "1.25 eV": 61, "1.5 eV": 54, "2 eV": 36, "3 eV": 14, "5 eV": 6.0}, "plasmonic_quality_−ε1/ε2_at_633_nm": 0.39, "colour_CIELAB": {"L*": 88, "a*": -1, "b*": 1, "C*": 1}, "sunlight_absorbed_by_an_opaque_piece_percent": 28, "daylight_through_a_10_nm_film_percent": 11, "width_of_hyperbolic_range_eV": 0.0, "absorption_of_a_small_sphere_in_water_um2_per_um3": {"400 to 700 nm": 9.3, "700 to 1350 nm": 2.5}, "mean_interband_ε2_from_800_to_2500_nm": 66}, "structure": {"cell": {"a": 7.867, "c": 3.765}, "sites": [["V", "2a", 0, 0, 0], ["Ni", "8h", 0.341, 0.341, 0], ["Pt", "8i", 0.3183, 0, 0]], "relaxed_in": "r²SCAN", "starting_structure": "a calculated one, made by putting other elements into a structure from the Materials Project or the Crystallography Open Database and relaxing it with the learned potential PET-OMat"}, "ground_state": {"method": "r²SCAN", "program": "dft", "energy_above_hull_meV_per_atom": 5, "magnetic_order": "ferrimagnetic"}, "notes_on_the_results": {"notes": ["The free electrons' plasma energy is 4.81 eV (4.4 across c and 5.5 along c). The plasmon is given for light polarised along c, where the crystal conducts best. That polarisation's ε₁ first rises through zero at 9.30 eV, but with an ε₂ of 2.9 that is too damped to count as a plasmon. With such a loss a zero counts only if its width is under a fifth of its energy, and this one's width is 4.44 eV. That polarisation has no plasmon up to 24 eV.", "For light polarised along c, the ε₂ of the transitions between bands is already over 1 at 0.3 eV, the lowest energy that is looked at, so no onset is given.", "At 633 nm, depending on the polarisation, it reflects 71% across c and 69% along c, a contrast of 3 points by the unrounded values.", "The absorption of a small sphere of it in water has no strong, clear peak between 0.5 and 5 eV, but rises to 86 μm² per μm³ by 5 eV. The sphere's plasmon needs ε₁ near −3.5 and a small ε₂.", "From 0.72 eV to 1.28 eV, ε₁ is negative for one polarisation and positive for another. But to count as hyperbolic it has to be larger in size than ε₂ in both, and no such range is 0.05 eV wide. Within that stretch it comes nearest at 0.84 eV, where ε is 5.4 + 76i across c and −18 + 75i along c."]}, "run_times": {"this_property": ["r²SCAN single point with independent-particle optics (9 atoms, 1,029 k-points, 164 bands, k·p interpolation between the k-points, spin-polarised): 88 s on 16 vCPUs (AMD EPYC)."]}}